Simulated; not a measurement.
{"material": "monolayer WSi₂N₄ on NiSi₂(110)", "family": "contacts to monolayer semiconductors", "design": {"channel": "WSi2N4", "contact": "NiSi2", "face": "(110)"}, "system": "monolayer WSi₂N₄ on NiSi₂(110)", "channel": "WSi₂N₄", "contact": "NiSi₂", "contact_structure": "fluorite", "contact_face": "(110)", "method": "One unstrained sheet on a slab of the contact, relaxed in r²SCAN+rVV10 by our DFT code, with 0.1 eV of Gaussian smearing, from a structure that the learned potential PET-MAD had chosen and relaxed. The free sheet's HSE06 band edges, with spin–orbit shifts from r²SCAN in VASP, are placed by the electrostatic potential at the sheet's innermost atoms. The values are the cells' weighted mean.", "check_against_measurements": {"summary": "Against published spectra of 18 monolayers on clean conductors (such as those of Bruix et al.), hole barriers were 0.20 eV off (root mean square, and 0.64 at worst), and the change from one channel to another 0.13 eV off, while three monolayer transistors' electron barriers (Xing et al. and Liu et al.) were 0.16 to 0.63 eV under the calculated ones. The change from one contact to another is much less sure: in those spectra it was 0.23 eV off, no better than predicting no change (0.20), and in devices, mostly of thicker flakes that were calculated as one sheet, it was 0.34 eV off against 0.42, a gain that rests on one laboratory's series, with only 5 of 14 large calculated changes measured at half their size or more. One more measured contact gave no result, as its relaxation didn't settle. A later comparison, with one spectrum each of MoSSe, WSSe, PtTe₂, phosphorene, arsenene and PbI₂ (such as that of Sakano et al.), was worse: their hole barriers were 0.38 eV off (0.73 for phosphorene), and a change of channel 0.41 eV, against 0.73 for predicting none. Beyond those, only the dichalcogenides of Mo and W, PtSe₂, InSe and GaSe were compared. The other properties, the metallic compounds and most of the other contacts weren't.", "properties": {"electron barrier": {"bar": "missed, with an error of 0.23 eV in a change of contact in spectra, against 0.20 for predicting no change, though it met the bar in devices and, over all the spectra, for a change of channel", "least_change_taken_as_resolved": "0.45 eV"}, "hole barrier": {"bar": "missed, with an error of 0.23 eV in a change of contact in spectra, against 0.20 for predicting no change, though it met the bar in devices and, over all the spectra, for a change of channel", "least_change_taken_as_resolved": "0.45 eV"}}, "failed": {"a barrier's change between two contacts, against spectra": "an error in a change of 0.23 eV, against a bar of 0.40 and 0.20 for predicting no change, though it beat that against devices"}}, "limits": "This is an ideal, clean and static contact to an undoped sheet, unlike a metal that is evaporated straight onto one. The free sheet's edges are moved rigidly, which leaves out the contact's screening of the gap and the mixing of their states. Barriers read from transistors can be far lower. Only pure Fe, Co and Ni have spin, and no charge density wave is looked for, though a contact's free top layer can relax into one. The sheet can shift one thin slab's work function by up to about 0.3 eV.", "definitions": "The electron barrier is the sheet's conduction edge less the Fermi level, and the hole barrier the Fermi level less its valence edge. The spacing is between the two facing planes of atoms. The work of separation parts the two without letting either relax.", "free_sheet": {"structure": "MoSi₂N₄ type (α₁)", "lattice_A": [2.892, 2.892], "ionisation_energy_eV": 5.548, "electron_affinity_eV": 2.854}, "values": {"electron_barrier_eV": 1.561, "hole_barrier_eV": 1.134, "work_function_of_slab_underside_eV": 4.802, "vacuum_level_change_on_adding_sheet_eV": -0.382, "rigid_work_of_separation_J_per_m2": 0.339, "spacing_between_outer_planes_A": 3.47}, "cells": [{"contact_thickness": "5 planes", "contact_strains": [0.0195, -0.0439], "area_A2": 79.67, "weight": 0.5, "values": {"electron_barrier_eV": 1.692, "hole_barrier_eV": 1.002, "work_function_of_slab_underside_eV": 4.918, "vacuum_level_change_on_adding_sheet_eV": -0.368, "rigid_work_of_separation_J_per_m2": 0.334, "spacing_between_outer_planes_A": 3.496}, "largest_force_eV_per_A": 0.01, "structure_from_learned_potential": {"cell_A": [[-1.446, 7.513, 0.0], [-10.121, -2.504, 0.0], [0.0, 0.0, 32.335]], "symbols": ["W", "N", "Si", "N", "N", "Si", "N", "W", "N", "Si", "N", "N", "Si", "N", "W", "N", "Si", "N", "N", "Si", "N", "W", "N", "Si", "N", "N", "Si", "N", "W", "N", "Si", "N", "N", "Si", "N", "W", "N", "Si", "N", "N", "Si", "N", "W", "N", "Si", "N", "N", "Si", "N", "W", "N", "Si", "N", "N", "Si", "N", "W", "N", "Si", "N", "N", "Si", "N", "W", "N", "Si", "N", "N", "Si", "N", "W", "N", "Si", "N", "N", "Si", "N", "Si", "Si", "Si", "Si", "Si", "Si", "Si", "Si", "Ni", "Ni", "Ni", "Ni", "Si", "Si", "Si", "Si", "Si", "Si", "Si", "Si", "Ni", "Ni", "Ni", "Ni", "Si", "Si", "Si", "Si", "Si", "Si", "Si", "Si", "Ni", "Ni", "Ni", "Ni", "Si", "Si", "Si", "Si", "Si", "Si", "Si", "Si", "Ni", "Ni", "Ni", "Ni", "Si", "Si", "Si", "Si", "Si", "Si", "Si", "Si", "Ni", "Ni", "Ni", "Ni"], "positions_A": [[-13.378, 3.374, 21.829], [-13.379, 5.044, 23.099], [-13.379, 5.042, 24.824], [-11.933, 4.208, 25.332], [-13.38, 5.044, 20.559], [-13.379, 5.045, 18.832], [-11.933, 4.212, 18.334], [-14.825, 5.878, 21.83], [-14.825, 7.548, 23.099], [-14.825, 7.546, 24.825], [-13.379, 6.712, 25.332], [-14.825, 7.547, 20.56], [-14.822, 7.547, 18.831], [-13.377, 6.714, 18.328], [-10.487, 3.374, 21.828], [-10.488, 5.044, 23.098], [-10.488, 5.042, 24.824], [-9.042, 4.208, 25.334], [-10.486, 5.044, 20.558], [-10.486, 5.045, 18.829], [-9.041, 4.208, 18.332], [-11.933, 5.879, 21.828], [-11.934, 7.548, 23.098], [-11.934, 7.546, 24.824], [-10.487, 6.712, 25.333], [-11.933, 7.548, 20.557], [-11.932, 7.548, 18.829], [-10.485, 6.715, 18.33], [-13.378, 8.383, 21.828], [-13.379, 10.053, 23.098], [-13.379, 10.051, 24.824], [-11.933, 9.216, 25.332], [-13.379, 10.053, 20.557], [-13.379, 10.054, 18.827], [-11.932, 9.218, 18.331], [-7.595, 3.374, 21.83], [-7.596, 5.043, 23.1], [-7.596, 5.042, 24.826], [-6.149, 4.208, 25.335], [-7.595, 5.042, 20.559], [-7.594, 5.04, 18.83], [-6.146, 4.208, 18.338], [-9.041, 5.878, 21.829], [-9.042, 7.548, 23.099], [-9.042, 7.547, 24.825], [-7.595, 6.713, 25.334], [-9.041, 7.548, 20.558], [-9.038, 7.547, 18.83], [-7.593, 6.71, 18.337], [-10.487, 8.383, 21.828], [-10.488, 10.052, 23.099], [-10.488, 10.051, 24.824], [-9.041, 9.217, 25.334], [-10.488, 10.052, 20.559], [-10.485, 10.053, 18.831], [-9.038, 9.218, 18.339], [-4.703, 3.373, 21.831], [-4.704, 5.044, 23.1], [-4.704, 5.042, 24.826], [-3.257, 4.208, 25.333], [-4.703, 5.044, 20.564], [-4.702, 5.042, 18.84], [-3.258, 4.208, 18.337], [-6.15, 5.878, 21.831], [-6.15, 7.548, 23.1], [-6.15, 7.547, 24.826], [-4.703, 6.712, 25.334], [-6.149, 7.548, 20.561], [-6.148, 7.545, 18.834], [-4.702, 6.711, 18.335], [-7.595, 8.382, 21.83], [-7.596, 10.052, 23.1], [-7.596, 10.051, 24.826], [-6.149, 9.217, 25.334], [-7.594, 10.052, 20.561], [-7.592, 10.051, 18.834], [-6.146, 9.215, 18.336], [-5.714, 2.483, 14.834], [-0.645, 3.73, 14.84], [-4.985, -1.268, 14.829], [0.084, -0.028, 14.841], [-2.603, -0.616, 14.831], [-7.667, -1.859, 14.827], [-3.332, 3.143, 14.83], [-8.395, 1.898, 14.841], [-1.624, 1.556, 14.721], [-6.691, 0.312, 14.708], [-2.345, 5.312, 14.715], [-7.41, 4.073, 14.716], [-8.676, 3.757, 12.89], [-3.615, 5.009, 12.89], [-7.953, 0.0, 12.89], [-2.892, 1.252, 12.89], [-5.422, 0.626, 12.89], [-10.483, -0.626, 12.89], [-6.145, 4.383, 12.89], [-11.206, 3.13, 12.89], [-4.518, 2.818, 12.763], [-9.579, 1.565, 12.763], [-3.796, -0.939, 12.763], [-8.856, -2.191, 12.763], [-10.122, -2.504, 10.908], [-5.061, -1.252, 10.908], [-10.844, 1.252, 10.908], [-5.784, 2.504, 10.908], [-8.314, 1.878, 10.908], [-3.253, 3.13, 10.908], [-7.591, -1.878, 10.908], [-2.53, -0.626, 10.908], [-7.41, 4.07, 10.912], [-2.35, 5.322, 10.912], [-6.687, 0.313, 10.912], [-1.627, 1.565, 10.912], [-2.892, 1.252, 8.945], [-7.953, 0.0, 8.945], [-3.615, 5.009, 8.945], [-8.676, 3.757, 8.945], [-11.206, 3.13, 8.945], [-6.145, 4.383, 8.945], [-10.483, -0.626, 8.945], [-5.422, 0.626, 8.945], [-8.856, -2.191, 9.045], [-3.796, -0.939, 9.045], [-9.579, 1.565, 9.045], [-4.518, 2.818, 9.045], [-5.784, 2.504, 7.0], [-10.844, 1.252, 7.0], [-5.061, -1.252, 7.0], [-10.122, -2.504, 7.0], [-2.53, -0.626, 7.0], [-7.591, -1.878, 7.0], [-3.253, 3.13, 7.0], [-8.314, 1.878, 7.0], [-1.627, 1.565, 7.119], [-6.687, 0.313, 7.119], [-2.35, 5.322, 7.119], [-7.41, 4.07, 7.119]]}, "structure_after_dft": {"cell_A": [[-1.446, 7.513, 0.0], [-10.121, -2.504, 0.0], [0.0, 0.0, 32.335]], "symbols": ["W", "N", "Si", "N", "N", "Si", "N", "W", "N", "Si", "N", "N", "Si", "N", "W", "N", "Si", "N", "N", "Si", "N", "W", "N", "Si", "N", "N", "Si", "N", "W", "N", "Si", "N", "N", "Si", "N", "W", "N", "Si", "N", "N", "Si", "N", "W", "N", "Si", "N", "N", "Si", "N", "W", "N", "Si", "N", "N", "Si", "N", "W", "N", "Si", "N", "N", "Si", "N", "W", "N", "Si", "N", "N", "Si", "N", "W", "N", "Si", "N", "N", "Si", "N", "Si", "Si", "Si", "Si", "Si", "Si", "Si", "Si", "Ni", "Ni", "Ni", "Ni", "Si", "Si", "Si", "Si", "Si", "Si", "Si", "Si", "Ni", "Ni", "Ni", "Ni", "Si", "Si", "Si", "Si", "Si", "Si", "Si", "Si", "Ni", "Ni", "Ni", "Ni", "Si", "Si", "Si", "Si", "Si", "Si", "Si", "Si", "Ni", "Ni", "Ni", "Ni", "Si", "Si", "Si", "Si", "Si", "Si", "Si", "Si", "Ni", "Ni", "Ni", "Ni"], "positions_A": [[-13.388, 3.363, 21.803], [-13.388, 5.033, 23.054], [-13.388, 5.033, 24.788], [-11.942, 4.198, 25.282], [-13.387, 5.034, 20.552], [-13.388, 5.033, 18.819], [-11.942, 4.198, 18.327], [-14.834, 5.868, 21.803], [-14.833, 7.537, 23.054], [-14.833, 7.537, 24.788], [-13.388, 6.702, 25.282], [-14.832, 7.537, 20.55], [-14.834, 7.536, 18.816], [-13.387, 6.702, 18.321], [-10.496, 3.363, 21.802], [-10.496, 5.033, 23.054], [-10.496, 5.033, 24.788], [-9.05, 4.198, 25.282], [-10.496, 5.033, 20.551], [-10.495, 5.033, 18.815], [-9.049, 4.198, 18.327], [-11.941, 5.868, 21.803], [-11.942, 7.537, 23.054], [-11.942, 7.537, 24.788], [-10.496, 6.702, 25.282], [-11.942, 7.536, 20.551], [-11.941, 7.537, 18.816], [-10.496, 6.703, 18.326], [-13.388, 8.372, 21.803], [-13.388, 10.042, 23.054], [-13.388, 10.042, 24.788], [-11.942, 9.207, 25.282], [-13.388, 10.042, 20.553], [-13.388, 10.042, 18.819], [-11.943, 9.207, 18.331], [-7.604, 3.363, 21.803], [-7.604, 5.033, 23.054], [-7.604, 5.033, 24.788], [-6.158, 4.198, 25.282], [-7.604, 5.033, 20.552], [-7.604, 5.032, 18.818], [-6.158, 4.198, 18.326], [-9.05, 5.868, 21.802], [-9.05, 7.537, 23.054], [-9.05, 7.537, 24.788], [-7.604, 6.702, 25.282], [-9.05, 7.537, 20.551], [-9.051, 7.537, 18.817], [-7.604, 6.702, 18.326], [-10.496, 8.372, 21.802], [-10.496, 10.042, 23.054], [-10.496, 10.042, 24.788], [-9.05, 9.207, 25.282], [-10.496, 10.042, 20.552], [-10.496, 10.042, 18.817], [-9.049, 9.207, 18.328], [-4.712, 3.363, 21.802], [-4.712, 5.032, 23.054], [-4.712, 5.033, 24.788], [-3.266, 4.198, 25.282], [-4.712, 5.032, 20.551], [-4.712, 5.032, 18.817], [-3.266, 4.198, 18.326], [-6.158, 5.867, 21.803], [-6.158, 7.537, 23.054], [-6.158, 7.537, 24.788], [-4.712, 6.702, 25.282], [-6.158, 7.537, 20.552], [-6.158, 7.537, 18.818], [-4.712, 6.702, 18.332], [-7.604, 8.372, 21.803], [-7.604, 10.042, 23.054], [-7.604, 10.042, 24.788], [-6.158, 9.207, 25.282], [-7.604, 10.042, 20.552], [-7.603, 10.041, 18.818], [-6.158, 9.206, 18.329], [-5.709, 2.468, 14.853], [-0.646, 3.724, 14.857], [-4.989, -1.289, 14.85], [0.074, -0.035, 14.855], [-2.607, -0.592, 14.854], [-7.666, -1.844, 14.857], [-3.328, 3.169, 14.85], [-8.386, 1.913, 14.855], [-1.627, 1.567, 14.793], [-6.687, 0.312, 14.781], [-2.35, 5.323, 14.781], [-7.41, 4.069, 14.783], [-8.676, 3.757, 12.938], [-3.615, 5.009, 12.938], [-7.953, 0.0, 12.938], [-2.892, 1.252, 12.938], [-5.422, 0.626, 12.938], [-10.483, -0.626, 12.938], [-6.145, 4.383, 12.938], [-11.206, 3.13, 12.938], [-4.518, 2.818, 12.829], [-9.579, 1.565, 12.829], [-3.796, -0.939, 12.829], [-8.856, -2.191, 12.829], [-10.122, -2.504, 10.97], [-5.061, -1.252, 10.97], [-10.844, 1.252, 10.97], [-5.784, 2.504, 10.97], [-8.314, 1.878, 10.97], [-3.253, 3.13, 10.97], [-7.591, -1.878, 10.97], [-2.53, -0.626, 10.97], [-7.41, 4.07, 10.977], [-2.35, 5.322, 10.977], [-6.687, 0.313, 10.977], [-1.627, 1.565, 10.977], [-2.892, 1.252, 9.021], [-7.953, 0.0, 9.021], [-3.615, 5.009, 9.021], [-8.676, 3.757, 9.021], [-11.206, 3.13, 9.021], [-6.145, 4.383, 9.021], [-10.483, -0.626, 9.021], [-5.422, 0.626, 9.021], [-8.856, -2.191, 9.105], [-3.796, -0.939, 9.105], [-9.579, 1.565, 9.105], [-4.518, 2.818, 9.105], [-5.784, 2.504, 7.104], [-10.844, 1.252, 7.104], [-5.061, -1.252, 7.104], [-10.122, -2.504, 7.104], [-2.53, -0.626, 7.104], [-7.591, -1.878, 7.104], [-3.253, 3.13, 7.104], [-8.314, 1.878, 7.104], [-1.627, 1.565, 7.183], [-6.687, 0.313, 7.183], [-2.35, 5.322, 7.183], [-7.41, 4.07, 7.183]]}}, {"contact_thickness": "6 planes", "contact_strains": [0.0195, -0.0439], "area_A2": 79.67, "weight": 0.5, "values": {"electron_barrier_eV": 1.43, "hole_barrier_eV": 1.265, "work_function_of_slab_underside_eV": 4.686, "vacuum_level_change_on_adding_sheet_eV": -0.396, "rigid_work_of_separation_J_per_m2": 0.344, "spacing_between_outer_planes_A": 3.444}, "largest_force_eV_per_A": 0.022, "structure_from_learned_potential": {"cell_A": [[-1.446, 7.513, 0.0], [-10.121, -2.504, 0.0], [0.0, 0.0, 34.215]], "symbols": ["W", "N", "Si", "N", "N", "Si", "N", "W", "N", "Si", "N", "N", "Si", "N", "W", "N", "Si", "N", "N", "Si", "N", "W", "N", "Si", "N", "N", "Si", "N", "W", "N", "Si", "N", "N", "Si", "N", "W", "N", "Si", "N", "N", "Si", "N", "W", "N", "Si", "N", "N", "Si", "N", "W", "N", "Si", "N", "N", "Si", "N", "W", "N", "Si", "N", "N", "Si", "N", "W", "N", "Si", "N", "N", "Si", "N", "W", "N", "Si", "N", "N", "Si", "N", "Si", "Si", "Si", "Si", "Si", "Si", "Si", "Si", "Ni", "Ni", "Ni", "Ni", "Si", "Si", "Si", "Si", "Si", "Si", "Si", "Si", "Ni", "Ni", "Ni", "Ni", "Si", "Si", "Si", "Si", "Si", "Si", "Si", "Si", "Ni", "Ni", "Ni", "Ni", "Si", "Si", "Si", "Si", "Si", "Si", "Si", "Si", "Ni", "Ni", "Ni", "Ni", "Si", "Si", "Si", "Si", "Si", "Si", "Si", "Si", "Ni", "Ni", "Ni", "Ni", "Si", "Si", "Si", "Si", "Si", "Si", "Si", "Si", "Ni", "Ni", "Ni", "Ni"], "positions_A": [[-8.978, 0.888, 23.709], [-8.98, 2.557, 24.979], [-8.98, 2.553, 26.705], [-7.534, 1.719, 27.214], [-8.979, 2.558, 22.44], [-8.976, 2.56, 20.712], [-7.529, 1.726, 20.219], [-10.424, 3.393, 23.709], [-10.425, 5.062, 24.979], [-10.426, 5.058, 26.705], [-8.98, 4.223, 27.214], [-10.424, 5.064, 22.438], [-10.422, 5.065, 20.709], [-8.978, 4.229, 20.213], [-6.087, 0.887, 23.71], [-6.087, 2.556, 24.981], [-6.088, 2.554, 26.707], [-4.641, 1.719, 27.215], [-6.085, 2.557, 22.442], [-6.082, 2.558, 20.715], [-4.637, 1.722, 20.217], [-7.532, 3.392, 23.71], [-7.534, 5.061, 24.98], [-7.534, 5.058, 26.706], [-6.088, 4.224, 27.215], [-7.532, 5.06, 22.44], [-7.53, 5.061, 20.711], [-6.082, 4.228, 20.22], [-8.978, 5.896, 23.709], [-8.98, 7.566, 24.979], [-8.98, 7.562, 26.705], [-7.534, 6.728, 27.214], [-8.978, 7.566, 22.438], [-8.976, 7.567, 20.71], [-7.529, 6.731, 20.219], [-3.194, 0.888, 23.712], [-3.195, 2.557, 24.981], [-3.196, 2.554, 26.707], [-1.749, 1.719, 27.214], [-3.194, 2.556, 22.441], [-3.191, 2.558, 20.713], [-1.747, 1.725, 20.208], [-4.64, 3.391, 23.712], [-4.641, 5.061, 24.982], [-4.642, 5.058, 26.708], [-3.195, 4.224, 27.215], [-4.64, 5.062, 22.445], [-4.639, 5.062, 20.723], [-3.194, 4.228, 20.219], [-6.087, 5.896, 23.712], [-6.088, 7.565, 24.981], [-6.088, 7.562, 26.707], [-4.641, 6.728, 27.215], [-6.086, 7.566, 22.442], [-6.084, 7.565, 20.717], [-4.638, 6.731, 20.216], [-0.302, 0.888, 23.709], [-0.304, 2.557, 24.979], [-0.304, 2.554, 26.705], [1.142, 1.719, 27.213], [-0.303, 2.558, 22.438], [-0.301, 2.56, 20.71], [1.144, 1.726, 20.209], [-1.748, 3.392, 23.709], [-1.749, 5.062, 24.98], [-1.75, 5.058, 26.706], [-0.304, 4.223, 27.214], [-1.748, 5.063, 22.438], [-1.748, 5.065, 20.709], [-0.302, 4.23, 20.212], [-3.194, 5.897, 23.711], [-3.195, 7.566, 24.981], [-3.196, 7.562, 26.706], [-1.749, 6.728, 27.214], [-3.196, 7.567, 22.44], [-3.194, 7.57, 20.713], [-1.748, 6.736, 20.216], [-5.71, 2.487, 16.728], [-0.641, 3.734, 16.732], [-4.981, -1.265, 16.722], [0.088, -0.024, 16.734], [-2.607, -0.619, 16.726], [-7.671, -1.861, 16.723], [-3.336, 3.14, 16.722], [-8.397, 1.895, 16.735], [-1.624, 1.556, 16.642], [-6.69, 0.312, 16.626], [-2.345, 5.312, 16.633], [-7.411, 4.074, 16.634], [-8.676, 3.757, 14.813], [-3.615, 5.009, 14.813], [-7.953, 0.0, 14.813], [-2.892, 1.252, 14.813], [-5.422, 0.626, 14.813], [-10.483, -0.626, 14.813], [-6.145, 4.383, 14.813], [-11.206, 3.13, 14.813], [-4.518, 2.818, 14.641], [-9.579, 1.565, 14.641], [-3.796, -0.939, 14.641], [-8.856, -2.191, 14.641], [-10.122, -2.504, 12.794], [-5.061, -1.252, 12.794], [-10.844, 1.252, 12.794], [-5.784, 2.504, 12.794], [-8.314, 1.878, 12.794], [-3.253, 3.13, 12.794], [-7.591, -1.878, 12.794], [-2.53, -0.626, 12.794], [-7.41, 4.07, 12.849], [-2.35, 5.322, 12.849], [-6.687, 0.313, 12.849], [-1.627, 1.565, 12.849], [-2.892, 1.252, 10.918], [-7.953, 0.0, 10.918], [-3.615, 5.009, 10.918], [-8.676, 3.757, 10.918], [-11.206, 3.13, 10.918], [-6.145, 4.383, 10.918], [-10.483, -0.626, 10.918], [-5.422, 0.626, 10.918], [-8.856, -2.191, 10.864], [-3.796, -0.939, 10.864], [-9.579, 1.565, 10.864], [-4.518, 2.818, 10.864], [-5.784, 2.504, 8.914], [-10.844, 1.252, 8.914], [-5.061, -1.252, 8.914], [-10.122, -2.504, 8.914], [-2.53, -0.626, 8.914], [-7.591, -1.878, 8.914], [-3.253, 3.13, 8.914], [-8.314, 1.878, 8.914], [-1.627, 1.565, 9.066], [-6.687, 0.313, 9.066], [-2.35, 5.322, 9.066], [-7.41, 4.07, 9.066], [-8.676, 3.757, 7.0], [-3.615, 5.009, 7.0], [-7.953, 0.0, 7.0], [-2.892, 1.252, 7.0], [-5.422, 0.626, 7.0], [-10.483, -0.626, 7.0], [-6.145, 4.383, 7.0], [-11.206, 3.13, 7.0], [-4.518, 2.818, 7.093], [-9.579, 1.565, 7.093], [-3.796, -0.939, 7.093], [-8.856, -2.191, 7.093]]}, "structure_after_dft": {"cell_A": [[-1.446, 7.513, 0.0], [-10.121, -2.504, 0.0], [0.0, 0.0, 34.215]], "symbols": ["W", "N", "Si", "N", "N", "Si", "N", "W", "N", "Si", "N", "N", "Si", "N", "W", "N", "Si", "N", "N", "Si", "N", "W", "N", "Si", "N", "N", "Si", "N", "W", "N", "Si", "N", "N", "Si", "N", "W", "N", "Si", "N", "N", "Si", "N", "W", "N", "Si", "N", "N", "Si", "N", "W", "N", "Si", "N", "N", "Si", "N", "W", "N", "Si", "N", "N", "Si", "N", "W", "N", "Si", "N", "N", "Si", "N", "W", "N", "Si", "N", "N", "Si", "N", "Si", "Si", "Si", "Si", "Si", "Si", "Si", "Si", "Ni", "Ni", "Ni", "Ni", "Si", "Si", "Si", "Si", "Si", "Si", "Si", "Si", "Ni", "Ni", "Ni", "Ni", "Si", "Si", "Si", "Si", "Si", "Si", "Si", "Si", "Ni", "Ni", "Ni", "Ni", "Si", "Si", "Si", "Si", "Si", "Si", "Si", "Si", "Ni", "Ni", "Ni", "Ni", "Si", "Si", "Si", "Si", "Si", "Si", "Si", "Si", "Ni", "Ni", "Ni", "Ni", "Si", "Si", "Si", "Si", "Si", "Si", "Si", "Si", "Ni", "Ni", "Ni", "Ni"], "positions_A": [[-8.987, 0.877, 23.656], [-8.987, 2.547, 24.908], [-8.987, 2.547, 26.642], [-7.541, 1.712, 27.136], [-8.987, 2.547, 22.406], [-8.988, 2.547, 20.673], [-7.541, 1.712, 20.184], [-10.433, 3.382, 23.657], [-10.433, 5.051, 24.908], [-10.433, 5.052, 26.642], [-8.987, 4.217, 27.136], [-10.433, 5.051, 22.404], [-10.433, 5.052, 20.67], [-8.986, 4.216, 20.181], [-6.095, 0.877, 23.657], [-6.095, 2.547, 24.908], [-6.095, 2.547, 26.642], [-4.649, 1.712, 27.136], [-6.095, 2.547, 22.406], [-6.095, 2.546, 20.672], [-4.65, 1.711, 20.183], [-7.541, 3.382, 23.657], [-7.541, 5.051, 24.908], [-7.541, 5.052, 26.642], [-6.095, 4.217, 27.136], [-7.541, 5.051, 22.406], [-7.542, 5.051, 20.672], [-6.096, 4.216, 20.179], [-8.987, 5.886, 23.656], [-8.987, 7.556, 24.908], [-8.987, 7.556, 26.642], [-7.541, 6.721, 27.136], [-8.987, 7.556, 22.406], [-8.989, 7.555, 20.673], [-7.542, 6.722, 20.182], [-3.203, 0.878, 23.656], [-3.203, 2.547, 24.907], [-3.203, 2.547, 26.641], [-1.757, 1.712, 27.135], [-3.202, 2.546, 22.403], [-3.204, 2.546, 20.669], [-1.757, 1.711, 20.172], [-4.649, 3.382, 23.656], [-4.649, 5.051, 24.908], [-4.649, 5.051, 26.642], [-3.203, 4.217, 27.136], [-4.65, 5.05, 22.405], [-4.65, 5.051, 20.671], [-3.203, 4.217, 20.18], [-6.095, 5.886, 23.657], [-6.095, 7.556, 24.908], [-6.095, 7.556, 26.642], [-4.649, 6.721, 27.136], [-6.096, 7.556, 22.406], [-6.096, 7.556, 20.673], [-4.649, 6.721, 20.187], [-0.311, 0.877, 23.656], [-0.312, 2.547, 24.908], [-0.311, 2.547, 26.642], [1.134, 1.712, 27.136], [-0.313, 2.546, 22.405], [-0.311, 2.546, 20.671], [1.134, 1.713, 20.181], [-1.757, 3.382, 23.656], [-1.758, 5.052, 24.908], [-1.757, 5.052, 26.642], [-0.311, 4.217, 27.136], [-1.758, 5.052, 22.407], [-1.758, 5.051, 20.675], [-0.313, 4.217, 20.187], [-3.204, 5.886, 23.657], [-3.203, 7.556, 24.908], [-3.203, 7.556, 26.642], [-1.757, 6.721, 27.136], [-3.203, 7.557, 22.406], [-3.204, 7.555, 20.673], [-1.758, 6.72, 20.182], [-5.707, 2.486, 16.743], [-0.644, 3.742, 16.747], [-4.986, -1.272, 16.74], [0.076, -0.017, 16.746], [-2.609, -0.609, 16.745], [-7.668, -1.862, 16.746], [-3.33, 3.151, 16.74], [-8.387, 1.896, 16.743], [-1.627, 1.568, 16.736], [-6.687, 0.311, 16.721], [-2.35, 5.323, 16.721], [-7.41, 4.069, 16.723], [-8.676, 3.757, 14.886], [-3.615, 5.009, 14.886], [-7.953, 0.0, 14.886], [-2.892, 1.252, 14.886], [-5.422, 0.626, 14.886], [-10.483, -0.626, 14.886], [-6.145, 4.383, 14.886], [-11.206, 3.13, 14.886], [-4.518, 2.818, 14.697], [-9.579, 1.565, 14.697], [-3.796, -0.939, 14.697], [-8.856, -2.191, 14.697], [-10.122, -2.504, 12.857], [-5.061, -1.252, 12.857], [-10.844, 1.252, 12.857], [-5.784, 2.504, 12.857], [-8.314, 1.878, 12.857], [-3.253, 3.13, 12.857], [-7.591, -1.878, 12.857], [-2.53, -0.626, 12.857], [-7.41, 4.07, 12.945], [-2.35, 5.322, 12.945], [-6.687, 0.313, 12.945], [-1.627, 1.565, 12.945], [-2.892, 1.252, 11.011], [-7.953, 0.0, 11.011], [-3.615, 5.009, 11.011], [-8.676, 3.757, 11.011], [-11.206, 3.13, 11.011], [-6.145, 4.383, 11.011], [-10.483, -0.626, 11.011], [-5.422, 0.626, 11.011], [-8.856, -2.191, 10.924], [-3.796, -0.939, 10.924], [-9.579, 1.565, 10.924], [-4.518, 2.818, 10.924], [-5.784, 2.504, 8.996], [-10.844, 1.252, 8.996], [-5.061, -1.252, 8.996], [-10.122, -2.504, 8.996], [-2.53, -0.626, 8.996], [-7.591, -1.878, 8.996], [-3.253, 3.13, 8.996], [-8.314, 1.878, 8.996], [-1.627, 1.565, 9.158], [-6.687, 0.313, 9.158], [-2.35, 5.322, 9.158], [-7.41, 4.07, 9.158], [-8.676, 3.757, 7.132], [-3.615, 5.009, 7.132], [-7.953, 0.0, 7.132], [-2.892, 1.252, 7.132], [-5.422, 0.626, 7.132], [-10.483, -0.626, 7.132], [-6.145, 4.383, 7.132], [-11.206, 3.13, 7.132], [-4.518, 2.818, 7.161], [-9.579, 1.565, 7.161], [-3.796, -0.939, 7.161], [-8.856, -2.191, 7.161]]}}], "run_times": ["starting structure from the learned potential PET-MAD, 2 runs (137 to 149 atoms): 115 to 191 s each on 16 vCPUs (AMD EPYC, Intel Xeon).", "r²SCAN+rVV10 relaxation in our DFT code, 2 runs (137 to 149 atoms): 384 to 654 s each on 60 vCPUs (AMD EPYC, Intel Xeon).", "r²SCAN+rVV10 single point in our DFT code, 2 runs (137 to 149 atoms): 191 to 192 s each on 60 vCPUs (AMD EPYC, Intel Xeon).", "r²SCAN+rVV10 single points on the whole and its two parts in our DFT code, 2 runs (137 to 149 atoms): 138 to 147 s each on 60 vCPUs (AMD EPYC)."]}